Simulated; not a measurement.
{"formula": "CsSmCdSe3", "space_group": "Cmcm", "property": "relaxed structure and ground state", "method": {"name": "rev-vdW-DF2", "program": "VASP 6.6.1", "in_general": "The crystal is relaxed with density functional theory in VASP, a plane-wave PAW code, using rev-vdW-DF2, a nonlocal van der Waals functional, with spin. DFT starts from a learned potential's guess (PET-MAD or PET-OMat) where that lies near the starting structure, and from the starting structure too where the guess goes far. A few collinear magnetic orders are tried wherever a moment survives, and the relaxation keeps the starting symmetry unless such an order lowers it. All this is at 0 K, for perfectly ordered crystals, without zero-point energy, spin–orbit coupling or a Hubbard U. VASP gives the energies, forces and stresses, and our own optimiser moves the atoms and the cell, with the stress corrected for the finite cutoff.", "caveats": ["Holding 4f in the core can leave false steps in formation energy against La and Lu, which keep it in the valence. We haven't measured them in rev-vdW-DF2. A frozen 4f shell overstates the lanthanides' contraction. In our r²SCAN tests against measured cells, insulators' volumes were typically 2% too large with Pr or Nd and 1 to 2% too small with Dy to Tm, against 0.5% too large with Y, La or Lu.", "Our PAW files hold the 4f electrons of Sm in the core, as those of a trivalent ion, so its 4f moments and levels are left out unless a method treats that shell by name."]}, "notes": ["Sm is calculated as trivalent, with its 4f electrons held in the core, so their moment and levels are left out.", "Holding 4f in the core can leave false steps in formation energy against La and Lu, which keep it in the valence. We haven't measured them in rev-vdW-DF2. A frozen 4f shell overstates the lanthanides' contraction. In our r²SCAN tests against measured cells, insulators' volumes were typically 2% too large with Pr or Nd and 1 to 2% too small with Dy to Tm, against 0.5% too large with Y, La or Lu."], "structure": {"cell": {"a": 4.312, "b": 15.819, "c": 11.212}, "sites": [["Cs", "4c", 0, 0.2563, 0.25], ["Sm", "4a", 0, 0, 0], ["Cd", "4c", 0, 0.5412, 0.25], ["Se", "4c", 0, 0.9379, 0.25], ["Se", "8f", 0, 0.3765, 0.5475]], "relaxed_in": "rev-vdW-DF2", "starting_structure": "a measured one from the Crystallography Open Database", "before_relaxation": {"space_group": "Cmcm", "cell": {"a": 4.3, "b": 15.779, "c": 11.201}, "sites": [["Cs", "4c", 0, 0.2575, 0.25], ["Sm", "4a", 0, 0, 0], ["Cd", "4c", 0, 0.5407, 0.25], ["Se", "4c", 0, 0.9397, 0.25], ["Se", "8f", 0, 0.3783, 0.5488]]}}, "values": {"volume_Å3_per_atom": 31.86, "density_g_per_cm3": 5.49, "formation_energy_eV_per_atom": -1.389, "band_gap_eV": 1.94, "least_direct_gap_eV": 1.94, "magnetic_order_without_4f_moments": "none"}, "measured": ["Measured at 153 K: a = 4.300 Å, b = 15.779 Å and c = 11.201 Å (Mitchell et al., Inorganic Chemistry, 2003; COD 4313791). The relaxed volume is 0.6% larger. In the measured cell, the relaxed fractional coordinates put every atom within 0.04 Å of its measured place."], "notes_on_the_results": {"notes": ["Relaxed CsSmCdSe₃: space group Cmcm, 12 atoms in the primitive cell, 31.86 Å³ per atom, 5.49 g/cm³", "Neighbours: Cs has 8 Se (2 at 3.59, 4 at 3.77 and 2 at 3.84 Å). Sm has 6 Se (4 at 2.96 and 2 at 2.97 Å) [SmSe₆ octahedron, angles 86 to 94°]. Cd has 4 Se (2 at 2.62 and 2 at 2.70 Å) [CdSe₄ tetrahedron, angles 106 to 120°]. Se1 has 2 Cd at 2.70 Å, 2 Sm at 2.97 Å and 2 Cs at 3.59 Å. Se2 has 1 Cd at 2.62 Å, 2 Sm at 2.96 Å and 3 Cs (2 at 3.77 and 1 at 3.84 Å). The shortest Sm–Cd distance is 3.60 Å.", "Formation energy: −1.389 eV per atom, from bcc Cs (space group Im-3m), rhombohedral Sm (space group R-3m), hcp Cd (space group P6_3/mmc) and trigonal Se (space group P3_121).", "Magnetism: no moments survive from a start with parallel spins. Sm's 4f moment is left out, since its 4f electrons are held in the core.", "Band gap (rev-vdW-DF2): 1.94 eV, direct, at Γ."]}, "run_times": {"this_calculation": ["VASP, rev-vdW-DF2 single point, 2 runs (12 atoms): 68 s (20 k-points, spin-polarised, light settings) and 2.2 min (81 k-points) on 16 vCPUs.", "The learned potential PET-OMat, finite-difference Hessian to precondition DFT's relaxation (12 atoms): 12 s on 4 vCPUs (Intel Xeon).", "VASP, rev-vdW-DF2 relaxation (12 atoms, 20 k-points, 4 steps): 2.4 min on 16 vCPUs (AMD EPYC).", "VASP, rev-vdW-DF2 single point with band energies (12 atoms, 24 k-points, bands at 53 k-points): 4.1 min on 16 vCPUs (Intel Xeon).", "Together these used 2.6 vCPU-hours."]}}